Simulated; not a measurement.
{"formula": "CeCrTiO6", "space_group": "P4_2nm", "property": "band gap", "method": {"name": "HSE06, without phonons or spin–orbit coupling", "program": "dft", "known_error": "In our tests on 44 magnetic insulators of 3d metals, HSE06 missed the measured gap, mostly an edge of absorption, by 0.7 eV on average, and was usually too wide."}, "notes": ["HSE06 can hold up moments and open a false gap in a compound that is really a metal, as many with one d electron or a mixed valence are.", "The remaining notes are on the crystal's structure and ground state.", "r²SCAN+U can choose the wrong magnetic order, or give one to a crystal that really has none."], "structure": {"cell": {"a": 4.7, "c": 9.52}, "sites": [["Ce", "2a", 0, 0, 0], ["Cr", "2a", 0, 0, 0.3284], ["Ti", "2a", 0, 0, 0.6618], ["O", "4c", 0.1748, 0.1748, 0.494], ["O", "4c", 0.2094, 0.2094, 0.1848], ["O", "4c", 0.2161, 0.2161, 0.8111]], "relaxed_in": "r²SCAN+U (U = 1 eV on Ce, 1 eV on Cr and 1.4 eV on Ti)", "starting_structure": "a calculated one from the Alexandria database"}, "values": {"band_gap_eV": 1.7, "gap_type": "direct", "valence_top_at": "Γ", "conduction_bottom_at": "Γ", "least_direct_gap_eV": 1.7, "sizes_of_the_largest_moments_within_atomic_spheres_μB": {"Cr": 1.74}}, "ground_state": {"method": "r²SCAN+U", "program": "dft", "energy_above_hull_meV_per_atom": 182, "band_gap_eV": 0.53, "magnetic_order": "ferromagnetic"}, "notes_on_the_results": {"notes": ["Both edges belong to the majority spin."]}, "run_times": {"this_property": ["HSE06 single point with band energies (18 atoms, 75 k-points, bands at 6 k-points, spin-polarised): 5.7 min on 16 vCPUs (Intel Xeon)."]}}